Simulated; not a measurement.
{"series": "Oxygen vacancies in amorphous In–Ga oxide (In:Ga = 1:5)", "what_changes": "the site, named by the metals about the O that was taken out", "about": "These values are gathered from the members' own records, and the series may have further members that aren't given here. A pair of members is compared in the methods that have both. The methods disagree on it if two put it in opposite orders, each by more than any stated margin, and it's otherwise too close to tell if one is within that margin. Signs are counted likewise. A percentage is null where the mean size is within the margin. Agreement between methods doesn't show that they're right.", "quantities": [{"quantity": "the level (+2/0) from the conduction edge, in eV", "methods_and_checks": ["Plane-wave PAW DFT, in periodic amorphous cells of about 72 metal atoms that a learned potential quenched and r²SCAN relaxed. r²SCAN found the structures, and the hybrids are single points there. DD-PBE0 has 1/ε∞ of exact exchange, and HISS is a double range-separated hybrid. \"HSE06, relaxed\" is no single point, but has each structure converged again in HSE06. At each charge DFT relaxed starting structures about the site, and for a full shell that stayed there a learned potential proposed more. The lowest form at the site was taken, which needn't be the lowest in the cell. Where hops were searched, it then settled, step by step, into any lower minimum that it reaches with its electrons kept, either over less than 0.2 eV or, if that minimum is no hop away, by a way no higher than its lowest hop. Values are for the settled form unless they say otherwise. A vacancy lies at that O site of the perfect film which is left over when all O are matched to those by the least movement, so it can move while trapped electrons stay on some of the same metals. An ionised one often settles at another site, and its main level then includes that move. Annealing, which wasn't done, would let an ionised one find lower sites and the glass close up further about it, and so raise its levels. A formation energy has the Fermi level at the conduction edge, counts O from ½O₂ and H from ½H₂ at rest, and has Kumagai and Oba's correction for a charge's images. A level (q/q′) is the Fermi level at which those charges tie. Levels are counted from the same method's conduction edge in the perfect cell, with its atoms at rest, so a negative one is in the gap and a positive one in the band. A site that has no such form, as one that traps nothing, has no value. From each method's conduction edge, 29 levels lay on average 0.57 eV higher in r²SCAN than in the RPA with G₀W₀'s edge, and 0.40 higher in HSE06 (19 and 14% of G₀W₀'s gap). DD-PBE0's and HISS's differed from the RPA's by 2 and 5% of it (root mean squares), though their gaps are 17% wider. In a larger sample r²SCAN's offset from the RPA was about 60% greater in Ga₂O₃ than in In-rich films, and HSE06's 35% (from seven and eight levels), so both probably understate a fall in levels with Ga. Shallow forms may ionise in a larger cell, and are commonest in films with little Ga. We found no measured thermodynamic level or formation energy of this defect in an amorphous film, so those and their trends with composition are unchecked. In crystalline ZnO, each method makes the vacancy deep, with no stable +1 charge, as is observed. Its filled level's depth there was 32% (1.0 eV) less than its absorption peak's energy in HSE06, which misses our bar of 0.8 eV, and 9 to 11% less in DD-PBE0 and HISS. With no bar set, 53 neutral vacancies' filled levels in amorphous InGaZnO₄ were compared with the mean optical depths of states in two sorts of transistor, which were put down to vacancies only by comparison with DFT. On average HSE06's were 17 and 31% too shallow, DD-PBE0's 36 and 13% too deep, and HISS's within 15%. HSE06's gap of amorphous InGaZnO₄ is 21% under measured ones, and DD-PBE0's and HISS's are 8 to 9% over."], "members": [{"member": "cell 1, site 114 (Ga3)", "r²SCAN": 0.59, "HSE06": 0.37, "DD-PBE0": -0.1, "HISS": 0.06, "HSE06, relaxed": 0.35}, {"member": "cell 1, site 116 (Ga4)", "r²SCAN": 0.35, "HSE06": 0.15, "HISS": -0.08, "HSE06, relaxed": 0.12}, {"member": "cell 1, site 151 (Ga3)", "r²SCAN": 0.34, "HSE06": 0.13, "HISS": -0.23, "HSE06, relaxed": 0.1}, {"member": "cell 1, site 81 (InGa3)", "r²SCAN": 0.07, "HSE06": -0.16, "DD-PBE0": -0.67, "HISS": -0.56, "HSE06, relaxed": -0.18}, {"member": "cell 2, site 125 (Ga3)", "r²SCAN": -0.73, "HSE06": -0.97, "DD-PBE0": -1.48, "HISS": -1.41, "HSE06, relaxed": -1.0}, {"member": "cell 2, site 177 (InGa2)", "r²SCAN": 0.02, "HSE06": -0.2, "DD-PBE0": -0.69, "HISS": -0.54}, {"member": "cell 2, site 84 (In2Ga2)", "r²SCAN": -0.3, "HSE06": -0.54, "DD-PBE0": -1.02, "HISS": -0.87, "HSE06, relaxed": -0.57}, {"member": "cell 2, site 98 (Ga3)", "r²SCAN": 0.47, "HSE06": 0.26, "DD-PBE0": -0.22, "HISS": -0.09}, {"member": "cell 3, site 151 (Ga3)", "r²SCAN": 0.04, "HSE06": -0.16, "DD-PBE0": -0.64, "HISS": -0.53, "HSE06, relaxed": -0.2}, {"member": "cell 3, site 161 (Ga3)", "note": "Its defect led to a lower form of the cell.", "r²SCAN": 0.64, "DD-PBE0": -0.12, "HISS": 0.04, "HSE06, relaxed": 0.34}, {"member": "cell 3, site 167 (Ga3)", "note": "Its defect led to a lower form of the cell.", "r²SCAN": 0.37, "HSE06": 0.23, "DD-PBE0": -0.23, "HISS": -0.03, "HSE06, relaxed": 0.2}, {"member": "cell 3, site 95 (Ga3)", "r²SCAN": 0.44, "DD-PBE0": -0.22, "HISS": -0.01, "HSE06, relaxed": 0.21}, {"member": "cell 4, site 106 (Ga4)", "r²SCAN": 0.41, "HSE06": 0.3, "DD-PBE0": -0.13, "HISS": 0.16, "HSE06, relaxed": 0.26}, {"member": "cell 4, site 110 (Ga3)", "r²SCAN": 0.26, "HSE06": 0.08, "DD-PBE0": -0.39, "HISS": -0.2, "HSE06, relaxed": 0.03}, {"member": "cell 4, site 140 (Ga4)", "r²SCAN": 0.34, "HSE06": 0.14, "HISS": -0.1, "HSE06, relaxed": 0.11}, {"member": "cell 4, site 73 (Ga3)", "r²SCAN": 0.37, "HSE06": 0.2, "DD-PBE0": -0.25, "HISS": -0.06}, {"member": "cell 5, site 119 (InGa2)", "r²SCAN": -0.85, "DD-PBE0": -1.56, "HISS": -1.41, "HSE06, relaxed": -1.13}, {"member": "cell 5, site 128 (InGa2)", "r²SCAN": -0.43, "HSE06": -0.65, "DD-PBE0": -1.13, "HISS": -0.95, "HSE06, relaxed": -0.72}, {"member": "cell 5, site 147 (Ga3)", "r²SCAN": 0.4, "HSE06": 0.16, "DD-PBE0": -0.33, "HISS": -0.2, "HSE06, relaxed": 0.11}, {"member": "cell 5, site 150 (Ga3)", "HSE06": 0.1, "DD-PBE0": -0.38, "HISS": -0.25, "HSE06, relaxed": 0.06}, {"member": "cell 6, site 101 (InGa2)", "HSE06": 0.03, "DD-PBE0": -0.49, "HISS": -0.43, "HSE06, relaxed": 0.0}, {"member": "cell 6, site 110 (InGa2)", "r²SCAN": 0.32, "HSE06": 0.09, "DD-PBE0": -0.35, "HISS": -0.16, "HSE06, relaxed": 0.05}, {"member": "cell 6, site 127 (InGa2)", "r²SCAN": -0.57, "HSE06": -0.81, "DD-PBE0": -1.3, "HISS": -1.17, "HSE06, relaxed": -0.83}, {"member": "cell 6, site 141 (InGa2)", "r²SCAN": -0.43, "HSE06": -0.75, "DD-PBE0": -1.24, "HISS": -1.1, "HSE06, relaxed": -0.78}, {"member": "cell 7, site 123 (In2Ga2)", "r²SCAN": 0.12, "HSE06": -0.12, "DD-PBE0": -0.61, "HISS": -0.45, "HSE06, relaxed": -0.16}, {"member": "cell 7, site 80 (Ga3)", "HSE06": 0.07, "DD-PBE0": -0.42, "HISS": -0.34, "HSE06, relaxed": 0.04}, {"member": "cell 7, site 85 (InGa2)", "r²SCAN": -0.22, "HSE06": -0.45, "DD-PBE0": -0.94, "HISS": -0.83, "HSE06, relaxed": -0.48}, {"member": "cell 7, site 94 (Ga3)", "r²SCAN": 0.39, "HSE06": 0.16, "DD-PBE0": -0.33, "HISS": -0.18, "HSE06, relaxed": 0.13}, {"member": "cell 8, site 111 (Ga3)", "r²SCAN": 0.35, "HSE06": 0.17, "DD-PBE0": -0.28, "HISS": -0.06, "HSE06, relaxed": 0.13}, {"member": "cell 8, site 131 (Ga3)", "r²SCAN": 0.1, "HSE06": -0.14, "DD-PBE0": -0.61, "HISS": -0.47, "HSE06, relaxed": -0.17}, {"member": "cell 8, site 93 (InGa2)", "r²SCAN": 0.34, "HSE06": 0.16, "DD-PBE0": -0.3, "HISS": -0.09, "HSE06, relaxed": 0.13}, {"member": "cell 8, site 99 (InGa2)", "r²SCAN": 0.01, "HSE06": -0.21, "DD-PBE0": -0.68, "HISS": -0.49, "HSE06, relaxed": -0.25}]}, {"quantity": "the level (+2/0) from the conduction edge once each charge has made the most downhill of its lowest few hops, if any, in eV", "methods_and_checks": ["Plane-wave PAW DFT, in periodic amorphous cells of about 72 metal atoms that a learned potential quenched and r²SCAN relaxed. r²SCAN found the structures, and the hybrids are single points there. DD-PBE0 has 1/ε∞ of exact exchange, and HISS is a double range-separated hybrid. \"HSE06, relaxed\" is no single point, but has each structure converged again in HSE06. At each charge DFT relaxed starting structures about the site, and for a full shell that stayed there a learned potential proposed more. The lowest form at the site was taken, which needn't be the lowest in the cell. Where hops were searched, it then settled, step by step, into any lower minimum that it reaches with its electrons kept, either over less than 0.2 eV or, if that minimum is no hop away, by a way no higher than its lowest hop. Values are for the settled form unless they say otherwise. A vacancy lies at that O site of the perfect film which is left over when all O are matched to those by the least movement, so it can move while trapped electrons stay on some of the same metals. An ionised one often settles at another site, and its main level then includes that move. Annealing, which wasn't done, would let an ionised one find lower sites and the glass close up further about it, and so raise its levels. A formation energy has the Fermi level at the conduction edge, counts O from ½O₂ and H from ½H₂ at rest, and has Kumagai and Oba's correction for a charge's images. A level (q/q′) is the Fermi level at which those charges tie. Levels are counted from the same method's conduction edge in the perfect cell, with its atoms at rest, so a negative one is in the gap and a positive one in the band. A site that has no such form, as one that traps nothing, has no value. From each method's conduction edge, 29 levels lay on average 0.57 eV higher in r²SCAN than in the RPA with G₀W₀'s edge, and 0.40 higher in HSE06 (19 and 14% of G₀W₀'s gap). DD-PBE0's and HISS's differed from the RPA's by 2 and 5% of it (root mean squares), though their gaps are 17% wider. In a larger sample r²SCAN's offset from the RPA was about 60% greater in Ga₂O₃ than in In-rich films, and HSE06's 35% (from seven and eight levels), so both probably understate a fall in levels with Ga. Shallow forms may ionise in a larger cell, and are commonest in films with little Ga. We found no measured thermodynamic level or formation energy of this defect in an amorphous film, so those and their trends with composition are unchecked. In crystalline ZnO, each method makes the vacancy deep, with no stable +1 charge, as is observed. Its filled level's depth there was 32% (1.0 eV) less than its absorption peak's energy in HSE06, which misses our bar of 0.8 eV, and 9 to 11% less in DD-PBE0 and HISS. With no bar set, 53 neutral vacancies' filled levels in amorphous InGaZnO₄ were compared with the mean optical depths of states in two sorts of transistor, which were put down to vacancies only by comparison with DFT. On average HSE06's were 17 and 31% too shallow, DD-PBE0's 36 and 13% too deep, and HISS's within 15%. HSE06's gap of amorphous InGaZnO₄ is 21% under measured ones, and DD-PBE0's and HISS's are 8 to 9% over."], "members": [{"member": "cell 1, site 114 (Ga3)", "r²SCAN": 0.59, "HSE06": 0.37, "DD-PBE0": -0.1, "HISS": 0.06, "HSE06, relaxed": 0.35}, {"member": "cell 1, site 116 (Ga4)", "r²SCAN": 0.35, "HSE06": 0.15, "HISS": -0.08, "HSE06, relaxed": 0.12}, {"member": "cell 1, site 151 (Ga3)", "r²SCAN": 0.34, "HSE06": 0.13, "HISS": -0.23, "HSE06, relaxed": 0.1}, {"member": "cell 1, site 81 (InGa3)", "r²SCAN": 0.52, "HSE06": 0.26, "DD-PBE0": -0.23, "HISS": -0.08, "HSE06, relaxed": 0.22}, {"member": "cell 2, site 125 (Ga3)", "r²SCAN": -0.1, "DD-PBE0": -0.76, "HISS": -0.62, "HSE06, relaxed": -0.3}, {"member": "cell 2, site 177 (InGa2)", "HSE06": 0.13, "HISS": -0.25, "HSE06, relaxed": 0.11}, {"member": "cell 2, site 84 (In2Ga2)", "r²SCAN": -0.14, "HSE06": -0.32, "DD-PBE0": -0.77, "HISS": -0.53, "HSE06, relaxed": -0.33}, {"member": "cell 2, site 98 (Ga3)", "r²SCAN": 0.47, "HSE06": 0.26, "DD-PBE0": -0.22, "HISS": -0.09}, {"member": "cell 3, site 151 (Ga3)", "r²SCAN": 0.04, "HSE06": -0.16, "DD-PBE0": -0.64, "HISS": -0.53, "HSE06, relaxed": -0.2}, {"member": "cell 3, site 161 (Ga3)", "note": "Its defect led to a lower form of the cell.", "r²SCAN": 0.64, "DD-PBE0": -0.12, "HISS": 0.04, "HSE06, relaxed": 0.34}, {"member": "cell 3, site 167 (Ga3)", "note": "Its defect led to a lower form of the cell.", "r²SCAN": 0.51, "HSE06": 0.34, "DD-PBE0": -0.09, "HISS": 0.17, "HSE06, relaxed": 0.3}, {"member": "cell 3, site 95 (Ga3)", "r²SCAN": 0.16, "HSE06": -0.05, "DD-PBE0": -0.51, "HISS": -0.33, "HSE06, relaxed": -0.09}, {"member": "cell 4, site 106 (Ga4)", "r²SCAN": 0.94, "HSE06": 0.77, "DD-PBE0": 0.33, "HSE06, relaxed": 0.75}, {"member": "cell 4, site 110 (Ga3)", "r²SCAN": 0.46, "DD-PBE0": -0.23, "HISS": -0.04, "HSE06, relaxed": 0.2}, {"member": "cell 4, site 140 (Ga4)", "r²SCAN": 0.34, "HSE06": 0.14, "HISS": -0.1, "HSE06, relaxed": 0.11}, {"member": "cell 4, site 73 (Ga3)", "r²SCAN": 0.41, "HSE06": 0.21, "DD-PBE0": -0.25, "HISS": -0.08, "HSE06, relaxed": 0.19}, {"member": "cell 5, site 119 (InGa2)", "r²SCAN": 0.14, "HSE06": -0.06, "DD-PBE0": -0.53, "HISS": -0.38, "HSE06, relaxed": -0.1}, {"member": "cell 5, site 128 (InGa2)", "r²SCAN": -0.1, "HSE06": -0.32, "DD-PBE0": -0.79, "HISS": -0.63}, {"member": "cell 5, site 147 (Ga3)", "r²SCAN": 0.33, "HSE06": 0.12, "HISS": -0.18, "HSE06, relaxed": 0.08}, {"member": "cell 5, site 150 (Ga3)", "r²SCAN": 0.2, "HSE06": -0.05, "DD-PBE0": -0.52, "HISS": -0.35, "HSE06, relaxed": -0.09}, {"member": "cell 6, site 101 (InGa2)", "r²SCAN": 0.19, "HSE06": -0.1, "DD-PBE0": -0.61, "HISS": -0.53, "HSE06, relaxed": -0.13}, {"member": "cell 6, site 110 (InGa2)", "r²SCAN": 0.34, "HSE06": 0.07, "DD-PBE0": -0.4, "HISS": -0.21, "HSE06, relaxed": 0.07}, {"member": "cell 6, site 127 (InGa2)", "r²SCAN": -0.04, "HSE06": -0.25, "DD-PBE0": -0.73, "HISS": -0.57, "HSE06, relaxed": -0.27}, {"member": "cell 6, site 141 (InGa2)", "r²SCAN": 0.46, "HSE06": 0.21, "DD-PBE0": -0.27, "HISS": -0.11, "HSE06, relaxed": 0.18}, {"member": "cell 7, site 123 (In2Ga2)", "r²SCAN": 0.12, "HSE06": -0.12, "DD-PBE0": -0.61, "HISS": -0.45, "HSE06, relaxed": -0.16}, {"member": "cell 7, site 80 (Ga3)", "HSE06": 0.04, "DD-PBE0": -0.4, "HISS": -0.15, "HSE06, relaxed": 0.0}, {"member": "cell 7, site 85 (InGa2)", "r²SCAN": -0.02, "HSE06": -0.28, "DD-PBE0": -0.79, "HISS": -0.65, "HSE06, relaxed": -0.3}, {"member": "cell 7, site 94 (Ga3)", "r²SCAN": 0.53, "HSE06": 0.34, "DD-PBE0": -0.11, "HISS": 0.13}, {"member": "cell 8, site 111 (Ga3)", "r²SCAN": 0.67, "HSE06": 0.53, "DD-PBE0": 0.09, "HISS": 0.3, "HSE06, relaxed": 0.51}, {"member": "cell 8, site 131 (Ga3)", "r²SCAN": 0.1, "HSE06": -0.14, "DD-PBE0": -0.61, "HISS": -0.47, "HSE06, relaxed": -0.17}, {"member": "cell 8, site 93 (InGa2)", "r²SCAN": -0.06, "HSE06": -0.3, "DD-PBE0": -0.79, "HISS": -0.62, "HSE06, relaxed": -0.33}, {"member": "cell 8, site 99 (InGa2)", "r²SCAN": 0.66, "HSE06": 0.43, "DD-PBE0": -0.05, "HISS": 0.13, "HSE06, relaxed": 0.4}]}, {"quantity": "the level (+2/0) from the conduction edge with both charges at the chosen site, before any settling elsewhere, in eV"}, {"quantity": "the formation energy at charge +2, in eV", "methods_and_checks": ["Plane-wave PAW DFT, in periodic amorphous cells of about 72 metal atoms that a learned potential quenched and r²SCAN relaxed. r²SCAN found the structures, and the hybrids are single points there. DD-PBE0 has 1/ε∞ of exact exchange, and HISS is a double range-separated hybrid. \"HSE06, relaxed\" is no single point, but has each structure converged again in HSE06. At each charge DFT relaxed starting structures about the site, and for a full shell that stayed there a learned potential proposed more. The lowest form at the site was taken, which needn't be the lowest in the cell. Where hops were searched, it then settled, step by step, into any lower minimum that it reaches with its electrons kept, either over less than 0.2 eV or, if that minimum is no hop away, by a way no higher than its lowest hop. Values are for the settled form unless they say otherwise. A vacancy lies at that O site of the perfect film which is left over when all O are matched to those by the least movement, so it can move while trapped electrons stay on some of the same metals. An ionised one often settles at another site, and its main level then includes that move. Annealing, which wasn't done, would let an ionised one find lower sites and the glass close up further about it, and so raise its levels. A formation energy has the Fermi level at the conduction edge, counts O from ½O₂ and H from ½H₂ at rest, and has Kumagai and Oba's correction for a charge's images. A level (q/q′) is the Fermi level at which those charges tie. Levels are counted from the same method's conduction edge in the perfect cell, with its atoms at rest, so a negative one is in the gap and a positive one in the band. A site that has no such form, as one that traps nothing, has no value. From each method's conduction edge, 29 levels lay on average 0.57 eV higher in r²SCAN than in the RPA with G₀W₀'s edge, and 0.40 higher in HSE06 (19 and 14% of G₀W₀'s gap). DD-PBE0's and HISS's differed from the RPA's by 2 and 5% of it (root mean squares), though their gaps are 17% wider. In a larger sample r²SCAN's offset from the RPA was about 60% greater in Ga₂O₃ than in In-rich films, and HSE06's 35% (from seven and eight levels), so both probably understate a fall in levels with Ga. Shallow forms may ionise in a larger cell, and are commonest in films with little Ga. We found no measured thermodynamic level or formation energy of this defect in an amorphous film, so those and their trends with composition are unchecked. In crystalline ZnO, each method makes the vacancy deep, with no stable +1 charge, as is observed. Its filled level's depth there was 32% (1.0 eV) less than its absorption peak's energy in HSE06, which misses our bar of 0.8 eV, and 9 to 11% less in DD-PBE0 and HISS. With no bar set, 53 neutral vacancies' filled levels in amorphous InGaZnO₄ were compared with the mean optical depths of states in two sorts of transistor, which were put down to vacancies only by comparison with DFT. On average HSE06's were 17 and 31% too shallow, DD-PBE0's 36 and 13% too deep, and HISS's within 15%. HSE06's gap of amorphous InGaZnO₄ is 21% under measured ones, and DD-PBE0's and HISS's are 8 to 9% over."], "members": [{"member": "cell 1, site 114 (Ga3)", "r²SCAN": 2.82, "HSE06": 3.1, "DD-PBE0": 4.16, "HISS": 4.17, "HSE06, relaxed": 3.14}, {"member": "cell 1, site 116 (Ga4)", "r²SCAN": 3.65, "HSE06": 3.87, "DD-PBE0": 4.91, "HISS": 4.79, "HSE06, relaxed": 3.93}, {"member": "cell 1, site 151 (Ga3)", "r²SCAN": 3.74, "HSE06": 3.96, "DD-PBE0": 5.01, "HISS": 5.0, "HSE06, relaxed": 4.0}, {"member": "cell 1, site 81 (InGa3)", "r²SCAN": 3.86, "HSE06": 4.09, "DD-PBE0": 5.17, "HISS": 5.21, "HSE06, relaxed": 4.12}, {"member": "cell 2, site 125 (Ga3)", "r²SCAN": 5.27, "HSE06": 5.61, "DD-PBE0": 6.72, "HISS": 6.88, "HSE06, relaxed": 5.66}, {"member": "cell 2, site 177 (InGa2)", "note": "Its own metals are Ga3.", "r²SCAN": 4.37, "HSE06": 4.52, "DD-PBE0": 5.54, "HISS": 5.48, "HSE06, relaxed": 4.58}, {"member": "cell 2, site 84 (In2Ga2)", "r²SCAN": 4.73, "HSE06": 4.91, "DD-PBE0": 5.94, "HISS": 5.9, "HSE06, relaxed": 4.95}, {"member": "cell 2, site 98 (Ga3)", "r²SCAN": 3.0, "HSE06": 3.3, "DD-PBE0": 4.38, "HISS": 4.48, "HSE06, relaxed": 3.33}, {"member": "cell 3, site 151 (Ga3)", "r²SCAN": 3.54, "HSE06": 3.85, "DD-PBE0": 4.94, "HISS": 5.1, "HSE06, relaxed": 3.93}, {"member": "cell 3, site 161 (Ga3)", "note": "Its own metals are InGa2. Its defect led to a lower form of the cell.", "r²SCAN": 2.62, "HSE06": 2.97, "DD-PBE0": 4.02, "HISS": 3.93, "HSE06, relaxed": 3.02}, {"member": "cell 3, site 167 (Ga3)", "note": "Its defect led to a lower form of the cell.", "r²SCAN": 3.53, "HSE06": 3.59, "DD-PBE0": 4.57, "HISS": 4.45, "HSE06, relaxed": 3.66}, {"member": "cell 3, site 95 (Ga3)", "r²SCAN": 3.43, "HSE06": 3.68, "DD-PBE0": 4.7, "HISS": 4.66, "HSE06, relaxed": 3.73}, {"member": "cell 4, site 106 (Ga4)", "r²SCAN": 3.53, "HSE06": 3.6, "DD-PBE0": 4.57, "HISS": 4.35, "HSE06, relaxed": 3.67}, {"member": "cell 4, site 110 (Ga3)", "r²SCAN": 3.64, "HSE06": 3.83, "DD-PBE0": 4.84, "HISS": 4.72, "HSE06, relaxed": 3.92}, {"member": "cell 4, site 140 (Ga4)", "r²SCAN": 3.29, "HSE06": 3.5, "DD-PBE0": 4.52, "HISS": 4.39, "HSE06, relaxed": 3.56}, {"member": "cell 4, site 73 (Ga3)", "r²SCAN": 3.58, "HSE06": 3.76, "DD-PBE0": 4.79, "HISS": 4.76}, {"member": "cell 5, site 119 (InGa2)", "r²SCAN": 5.99, "HSE06": 6.29, "DD-PBE0": 7.34, "HISS": 7.42, "HSE06, relaxed": 6.37}, {"member": "cell 5, site 128 (InGa2)", "r²SCAN": 4.35, "HSE06": 4.56, "DD-PBE0": 5.59, "HISS": 5.52, "HSE06, relaxed": 4.69}, {"member": "cell 5, site 147 (Ga3)", "r²SCAN": 3.76, "HSE06": 4.08, "DD-PBE0": 5.16, "HISS": 5.19, "HSE06, relaxed": 4.17}, {"member": "cell 5, site 150 (Ga3)", "r²SCAN": 3.68, "HSE06": 3.98, "DD-PBE0": 5.01, "HISS": 4.97, "HSE06, relaxed": 4.07}, {"member": "cell 6, site 101 (InGa2)", "r²SCAN": 3.19, "HSE06": 3.56, "DD-PBE0": 4.67, "HISS": 4.78, "HSE06, relaxed": 3.62}, {"member": "cell 6, site 110 (InGa2)", "r²SCAN": 3.03, "HSE06": 3.27, "DD-PBE0": 4.27, "HISS": 4.21, "HSE06, relaxed": 3.34}, {"member": "cell 6, site 127 (InGa2)", "r²SCAN": 5.03, "HSE06": 5.34, "DD-PBE0": 6.42, "HISS": 6.47, "HSE06, relaxed": 5.39}, {"member": "cell 6, site 141 (InGa2)", "r²SCAN": 4.8, "HSE06": 5.24, "DD-PBE0": 6.32, "HISS": 6.39, "HSE06, relaxed": 5.29}, {"member": "cell 7, site 123 (In2Ga2)", "r²SCAN": 3.53, "HSE06": 3.82, "DD-PBE0": 4.9, "HISS": 4.91, "HSE06, relaxed": 3.88}, {"member": "cell 7, site 80 (Ga3)", "note": "Its own metals are InGa2.", "r²SCAN": 2.85, "HSE06": 3.03, "DD-PBE0": 4.0, "HISS": 3.84, "HSE06, relaxed": 3.1}, {"member": "cell 7, site 85 (InGa2)", "r²SCAN": 4.61, "HSE06": 4.83, "DD-PBE0": 5.85, "HISS": 5.85, "HSE06, relaxed": 4.89}, {"member": "cell 7, site 94 (Ga3)", "r²SCAN": 3.72, "HSE06": 3.97, "DD-PBE0": 5.03, "HISS": 5.03, "HSE06, relaxed": 4.03}, {"member": "cell 8, site 111 (Ga3)", "r²SCAN": 3.24, "HSE06": 3.54, "DD-PBE0": 4.59, "HISS": 4.51, "HSE06, relaxed": 3.6}, {"member": "cell 8, site 131 (Ga3)", "note": "Its own metals are Ga2.", "r²SCAN": 2.96, "HSE06": 3.22, "DD-PBE0": 4.2, "HISS": 4.15, "HSE06, relaxed": 3.29}, {"member": "cell 8, site 93 (InGa2)", "r²SCAN": 3.48, "HSE06": 3.74, "DD-PBE0": 4.81, "HISS": 4.79, "HSE06, relaxed": 3.81}, {"member": "cell 8, site 99 (InGa2)", "note": "Its own metals are Ga3.", "r²SCAN": 4.21, "HSE06": 4.51, "DD-PBE0": 5.56, "HISS": 5.53, "HSE06, relaxed": 4.59}], "agreement": {"margin": 0.05, "all methods": {"on_each_member's_sign": {"agree": 32, "disagree": 0}, "on_each_pair's_order": {"agree": 429, "disagree": 21, "too_close_to_tell": 46}}, "HSE06 against r²SCAN": {"on_each_member's_sign": {"agree": 32, "disagree": 0}, "on_each_pair's_order": {"agree": 453, "disagree": 3, "too_close_to_tell": 40}, "mean_difference": 0.253, "mean_absolute_difference_as_percent_of_the_mean_size": 6.7, "mean_absolute_difference_in_changes_between_members_as_percent_of_their_mean_size": 10.5}, "DD-PBE0 against r²SCAN": {"on_each_member's_sign": {"agree": 32, "disagree": 0}, "on_each_pair's_order": {"agree": 446, "disagree": 7, "too_close_to_tell": 43}, "mean_difference": 1.3, "mean_absolute_difference_as_percent_of_the_mean_size": 34.3, "mean_absolute_difference_in_changes_between_members_as_percent_of_their_mean_size": 14.9}, "HISS against r²SCAN": {"on_each_member's_sign": {"agree": 32, "disagree": 0}, "on_each_pair's_order": {"agree": 432, "disagree": 20, "too_close_to_tell": 44}, "mean_difference": 1.27, "mean_absolute_difference_as_percent_of_the_mean_size": 33.7, "mean_absolute_difference_in_changes_between_members_as_percent_of_their_mean_size": 25.4}, "HSE06, relaxed against r²SCAN": {"on_each_member's_sign": {"agree": 31, "disagree": 0}, "on_each_pair's_order": {"agree": 428, "disagree": 4, "too_close_to_tell": 33}, "mean_difference": 0.319, "mean_absolute_difference_as_percent_of_the_mean_size": 8.4, "mean_absolute_difference_in_changes_between_members_as_percent_of_their_mean_size": 10.4}}}, {"quantity": "the formation energy at charge 0, in eV", "methods_and_checks": ["Plane-wave PAW DFT, in periodic amorphous cells of about 72 metal atoms that a learned potential quenched and r²SCAN relaxed. r²SCAN found the structures, and the hybrids are single points there. DD-PBE0 has 1/ε∞ of exact exchange, and HISS is a double range-separated hybrid. \"HSE06, relaxed\" is no single point, but has each structure converged again in HSE06. At each charge DFT relaxed starting structures about the site, and for a full shell that stayed there a learned potential proposed more. The lowest form at the site was taken, which needn't be the lowest in the cell. Where hops were searched, it then settled, step by step, into any lower minimum that it reaches with its electrons kept, either over less than 0.2 eV or, if that minimum is no hop away, by a way no higher than its lowest hop. Values are for the settled form unless they say otherwise. A vacancy lies at that O site of the perfect film which is left over when all O are matched to those by the least movement, so it can move while trapped electrons stay on some of the same metals. An ionised one often settles at another site, and its main level then includes that move. Annealing, which wasn't done, would let an ionised one find lower sites and the glass close up further about it, and so raise its levels. A formation energy has the Fermi level at the conduction edge, counts O from ½O₂ and H from ½H₂ at rest, and has Kumagai and Oba's correction for a charge's images. A level (q/q′) is the Fermi level at which those charges tie. Levels are counted from the same method's conduction edge in the perfect cell, with its atoms at rest, so a negative one is in the gap and a positive one in the band. A site that has no such form, as one that traps nothing, has no value. From each method's conduction edge, 29 levels lay on average 0.57 eV higher in r²SCAN than in the RPA with G₀W₀'s edge, and 0.40 higher in HSE06 (19 and 14% of G₀W₀'s gap). DD-PBE0's and HISS's differed from the RPA's by 2 and 5% of it (root mean squares), though their gaps are 17% wider. In a larger sample r²SCAN's offset from the RPA was about 60% greater in Ga₂O₃ than in In-rich films, and HSE06's 35% (from seven and eight levels), so both probably understate a fall in levels with Ga. Shallow forms may ionise in a larger cell, and are commonest in films with little Ga. We found no measured thermodynamic level or formation energy of this defect in an amorphous film, so those and their trends with composition are unchecked. In crystalline ZnO, each method makes the vacancy deep, with no stable +1 charge, as is observed. Its filled level's depth there was 32% (1.0 eV) less than its absorption peak's energy in HSE06, which misses our bar of 0.8 eV, and 9 to 11% less in DD-PBE0 and HISS. With no bar set, 53 neutral vacancies' filled levels in amorphous InGaZnO₄ were compared with the mean optical depths of states in two sorts of transistor, which were put down to vacancies only by comparison with DFT. On average HSE06's were 17 and 31% too shallow, DD-PBE0's 36 and 13% too deep, and HISS's within 15%. HSE06's gap of amorphous InGaZnO₄ is 21% under measured ones, and DD-PBE0's and HISS's are 8 to 9% over."], "members": [{"member": "cell 1, site 114 (Ga3)", "r²SCAN": 4.0, "HSE06": 3.84, "DD-PBE0": 3.96, "HISS": 4.29, "HSE06, relaxed": 3.84}, {"member": "cell 1, site 116 (Ga4)", "r²SCAN": 4.35, "HSE06": 4.18, "DD-PBE0": 4.29, "HISS": 4.63, "HSE06, relaxed": 4.17}, {"member": "cell 1, site 151 (Ga3)", "r²SCAN": 4.42, "HSE06": 4.21, "DD-PBE0": 4.29, "HISS": 4.55, "HSE06, relaxed": 4.21}, {"member": "cell 1, site 81 (InGa3)", "r²SCAN": 4.0, "HSE06": 3.76, "DD-PBE0": 3.84, "HISS": 4.08, "HSE06, relaxed": 3.76}, {"member": "cell 2, site 125 (Ga3)", "r²SCAN": 3.8, "HSE06": 3.66, "DD-PBE0": 3.76, "HISS": 4.06, "HSE06, relaxed": 3.66}, {"member": "cell 2, site 177 (InGa2)", "r²SCAN": 4.42, "HSE06": 4.11, "DD-PBE0": 4.16, "HISS": 4.39, "HSE06, relaxed": 4.1}, {"member": "cell 2, site 84 (In2Ga2)", "r²SCAN": 4.13, "HSE06": 3.82, "DD-PBE0": 3.9, "HISS": 4.17, "HSE06, relaxed": 3.81}, {"member": "cell 2, site 98 (Ga3)", "r²SCAN": 3.93, "HSE06": 3.81, "DD-PBE0": 3.95, "HISS": 4.3, "HSE06, relaxed": 3.81}, {"member": "cell 3, site 151 (Ga3)", "r²SCAN": 3.62, "HSE06": 3.53, "DD-PBE0": 3.65, "HISS": 4.03, "HSE06, relaxed": 3.52}, {"member": "cell 3, site 161 (Ga3)", "note": "Its defect led to a lower form of the cell.", "r²SCAN": 3.89, "HSE06": 3.7, "DD-PBE0": 3.77, "HISS": 4.02, "HSE06, relaxed": 3.7}, {"member": "cell 3, site 167 (Ga3)", "note": "Its defect led to a lower form of the cell.", "r²SCAN": 4.27, "HSE06": 4.04, "DD-PBE0": 4.12, "HISS": 4.39, "HSE06, relaxed": 4.06}, {"member": "cell 3, site 95 (Ga3)", "r²SCAN": 4.32, "HSE06": 4.15, "DD-PBE0": 4.27, "HISS": 4.63, "HSE06, relaxed": 4.15}, {"member": "cell 4, site 106 (Ga4)", "r²SCAN": 4.35, "HSE06": 4.2, "DD-PBE0": 4.32, "HISS": 4.67, "HSE06, relaxed": 4.2}, {"member": "cell 4, site 110 (Ga3)", "r²SCAN": 4.17, "HSE06": 3.98, "DD-PBE0": 4.07, "HISS": 4.31, "HSE06, relaxed": 3.98}, {"member": "cell 4, site 140 (Ga4)", "r²SCAN": 3.97, "HSE06": 3.79, "DD-PBE0": 3.89, "HISS": 4.18, "HSE06, relaxed": 3.78}, {"member": "cell 4, site 73 (Ga3)", "r²SCAN": 4.31, "HSE06": 4.16, "DD-PBE0": 4.29, "HISS": 4.65, "HSE06, relaxed": 4.17}, {"member": "cell 5, site 119 (InGa2)", "r²SCAN": 4.28, "HSE06": 4.12, "DD-PBE0": 4.23, "HISS": 4.59, "HSE06, relaxed": 4.11}, {"member": "cell 5, site 128 (InGa2)", "r²SCAN": 3.49, "HSE06": 3.25, "DD-PBE0": 3.33, "HISS": 3.61, "HSE06, relaxed": 3.25}, {"member": "cell 5, site 147 (Ga3)", "r²SCAN": 4.56, "HSE06": 4.4, "DD-PBE0": 4.5, "HISS": 4.8, "HSE06, relaxed": 4.4}, {"member": "cell 5, site 150 (Ga3)", "r²SCAN": 4.4, "HSE06": 4.18, "DD-PBE0": 4.24, "HISS": 4.47, "HSE06, relaxed": 4.19}, {"member": "cell 6, site 101 (InGa2)", "r²SCAN": 3.82, "HSE06": 3.62, "DD-PBE0": 3.69, "HISS": 3.91, "HSE06, relaxed": 3.62}, {"member": "cell 6, site 110 (InGa2)", "r²SCAN": 3.68, "HSE06": 3.45, "DD-PBE0": 3.56, "HISS": 3.9, "HSE06, relaxed": 3.43}, {"member": "cell 6, site 127 (InGa2)", "r²SCAN": 3.9, "HSE06": 3.73, "DD-PBE0": 3.82, "HISS": 4.14, "HSE06, relaxed": 3.73}, {"member": "cell 6, site 141 (InGa2)", "r²SCAN": 3.93, "HSE06": 3.74, "DD-PBE0": 3.84, "HISS": 4.2, "HSE06, relaxed": 3.74}, {"member": "cell 7, site 123 (In2Ga2)", "r²SCAN": 3.76, "HSE06": 3.57, "DD-PBE0": 3.68, "HISS": 4.02, "HSE06, relaxed": 3.57}, {"member": "cell 7, site 80 (Ga3)", "r²SCAN": 3.46, "HSE06": 3.18, "DD-PBE0": 3.17, "HISS": 3.17, "HSE06, relaxed": 3.18}, {"member": "cell 7, site 85 (InGa2)", "r²SCAN": 4.18, "HSE06": 3.93, "DD-PBE0": 3.97, "HISS": 4.2, "HSE06, relaxed": 3.93}, {"member": "cell 7, site 94 (Ga3)", "r²SCAN": 4.5, "HSE06": 4.29, "DD-PBE0": 4.37, "HISS": 4.67, "HSE06, relaxed": 4.29}, {"member": "cell 8, site 111 (Ga3)", "r²SCAN": 3.94, "HSE06": 3.88, "DD-PBE0": 4.02, "HISS": 4.39, "HSE06, relaxed": 3.86}, {"member": "cell 8, site 131 (Ga3)", "r²SCAN": 3.17, "HSE06": 2.95, "DD-PBE0": 2.98, "HISS": 3.21, "HSE06, relaxed": 2.95}, {"member": "cell 8, site 93 (InGa2)", "r²SCAN": 4.17, "HSE06": 4.07, "DD-PBE0": 4.21, "HISS": 4.62, "HSE06, relaxed": 4.07}, {"member": "cell 8, site 99 (InGa2)", "r²SCAN": 4.23, "HSE06": 4.09, "DD-PBE0": 4.2, "HISS": 4.55, "HSE06, relaxed": 4.1}], "agreement": {"margin": 0.05, "all methods": {"on_each_member's_sign": {"agree": 32, "disagree": 0}, "on_each_pair's_order": {"agree": 381, "disagree": 34, "too_close_to_tell": 81}}, "HSE06 against r²SCAN": {"on_each_member's_sign": {"agree": 32, "disagree": 0}, "on_each_pair's_order": {"agree": 422, "disagree": 5, "too_close_to_tell": 69}, "mean_difference": -0.188, "mean_absolute_difference_as_percent_of_the_mean_size": 4.7, "mean_absolute_difference_in_changes_between_members_as_percent_of_their_mean_size": 17.3}, "DD-PBE0 against r²SCAN": {"on_each_member's_sign": {"agree": 32, "disagree": 0}, "on_each_pair's_order": {"agree": 411, "disagree": 12, "too_close_to_tell": 73}, "mean_difference": -0.0962, "mean_absolute_difference_as_percent_of_the_mean_size": 2.6, "mean_absolute_difference_in_changes_between_members_as_percent_of_their_mean_size": 26.2}, "HISS against r²SCAN": {"on_each_member's_sign": {"agree": 32, "disagree": 0}, "on_each_pair's_order": {"agree": 384, "disagree": 34, "too_close_to_tell": 78}, "mean_difference": 0.199, "mean_absolute_difference_as_percent_of_the_mean_size": 5.4, "mean_absolute_difference_in_changes_between_members_as_percent_of_their_mean_size": 45.6}, "HSE06, relaxed against r²SCAN": {"on_each_member's_sign": {"agree": 32, "disagree": 0}, "on_each_pair's_order": {"agree": 419, "disagree": 5, "too_close_to_tell": 72}, "mean_difference": -0.19, "mean_absolute_difference_as_percent_of_the_mean_size": 4.7, "mean_absolute_difference_in_changes_between_members_as_percent_of_their_mean_size": 17.3}}}, {"quantity": "the barrier of the lowest hop found at charge +2 (the vacancy moves), in eV", "methods_and_checks": ["Plane-wave PAW DFT, in periodic amorphous cells of about 72 metal atoms that a learned potential quenched and r²SCAN relaxed. r²SCAN found the structures, and the hybrids are single points there. DD-PBE0 has 1/ε∞ of exact exchange, and HISS is a double range-separated hybrid. \"HSE06, relaxed\" is no single point, but has each structure converged again in HSE06. At each charge DFT relaxed starting structures about the site, and for a full shell that stayed there a learned potential proposed more. The lowest form at the site was taken, which needn't be the lowest in the cell. Where hops were searched, it then settled, step by step, into any lower minimum that it reaches with its electrons kept, either over less than 0.2 eV or, if that minimum is no hop away, by a way no higher than its lowest hop. Values are for the settled form unless they say otherwise. A vacancy lies at that O site of the perfect film which is left over when all O are matched to those by the least movement, so it can move while trapped electrons stay on some of the same metals. An ionised one often settles at another site, and its main level then includes that move. Annealing, which wasn't done, would let an ionised one find lower sites and the glass close up further about it, and so raise its levels. A hop moves an O or H by over 1.5 Å to another site, or changes what an H is bonded to. It keeps any trapped electrons at every minimum and saddle on its way, and in r²SCAN has a barrier back of at least 0.15 eV. Its barrier is r²SCAN's highest saddle over the start, with no zero-point energy or correction for images. Where it has several, those within 0.1 eV of that one were tested too, and some lower ones, as where its prefactor is large. Its rate adds the waiting time over any of them that lengthens the wait by a quarter or more in some method. An untested one may still be the slowest. A rate is along that one way, and counts no time in any minimum but the start. A hop's end may fall further. A single hop may be undone, so these aren't the activation energies of diffusion. A hop is a site's lowest of its sort in r²SCAN, even where the defect would sooner ionise. A site has no value where none of that sort was converged, and may have none where its search suggests a lower one, so those that have one needn't be typical. Nor has it one in a method in which the hop is shallow, with a filled level at its start or a counted saddle over the conduction edge or within 0.3 eV of it. Against the RPA at the same structures, 36 barriers of defects with H were on average 12% lower in r²SCAN, and 7 to 8% in HSE06 and DD-PBE0, while HISS's scattered by 12%. For 24 of bare vacancies, the root mean square difference was 5% in HSE06 and DD-PBE0, 10% in r²SCAN and 14% in HISS. Converged again in cells eight times as large, in r²SCAN at the lower cutoff, 61 barriers moved by 0.10 eV (root mean square; 12% of their mean), and most where the defect rearranges the film widely. Nine more had saddles whose filled level lay over r²SCAN's conduction edge or within 0.3 eV of it, and at least four of those ionised. Even with their electrons kept at the defect, the nine fell by 25% on average (17% in HSE06 at those structures), and two by over 75%. We found no measured barrier or rate that is known to be this defect's, so these values are unchecked. Models of films' anneals and transistors' drift that were built on like calculations have missed their tests against measurements."], "members": [{"member": "cell 1, site 114 (Ga3)", "r²SCAN": 0.77, "HSE06": 0.79, "DD-PBE0": 0.8, "HISS": 0.82, "HSE06, relaxed": 0.79}, {"member": "cell 1, site 116 (Ga4)", "r²SCAN": 1.1, "HSE06": 1.14, "DD-PBE0": 1.17, "HISS": 1.26, "HSE06, relaxed": 1.14}, {"member": "cell 1, site 151 (Ga3)", "HSE06": 1.06, "HISS": 0.92, "HSE06, relaxed": 1.07}, {"member": "cell 1, site 81 (InGa3)", "r²SCAN": 0.74, "HSE06": 0.78, "DD-PBE0": 0.77, "HISS": 0.75, "HSE06, relaxed": 0.78}, {"member": "cell 2, site 125 (Ga3)", "r²SCAN": 0.26, "DD-PBE0": 0.33, "HISS": 0.37}, {"member": "cell 2, site 177 (InGa2)", "note": "Its own metals are Ga3.", "r²SCAN": 0.71, "HSE06": 0.84, "DD-PBE0": 0.9, "HSE06, relaxed": 0.84}, {"member": "cell 2, site 84 (In2Ga2)", "r²SCAN": 0.3, "HSE06": 0.22, "DD-PBE0": 0.18, "HISS": 0.06, "HSE06, relaxed": 0.23}, {"member": "cell 2, site 98 (Ga3)", "r²SCAN": 0.93, "HSE06": 0.93, "DD-PBE0": 0.93, "HSE06, relaxed": 0.93}, {"member": "cell 3, site 151 (Ga3)", "r²SCAN": 1.53, "HSE06": 1.59, "DD-PBE0": 1.61, "HISS": 1.6, "HSE06, relaxed": 1.59}, {"member": "cell 3, site 161 (Ga3)", "note": "Its own metals are InGa2. Its defect led to a lower form of the cell.", "r²SCAN": 0.6, "HSE06": 0.62, "DD-PBE0": 0.64, "HISS": 0.69, "HSE06, relaxed": 0.63}, {"member": "cell 3, site 167 (Ga3)", "note": "Its defect led to a lower form of the cell.", "r²SCAN": 0.38, "HSE06": 0.37, "HSE06, relaxed": 0.37}, {"member": "cell 3, site 95 (Ga3)", "r²SCAN": 1.16, "HSE06": 1.22, "DD-PBE0": 1.26, "HISS": 1.37, "HSE06, relaxed": 1.22}, {"member": "cell 4, site 106 (Ga4)", "r²SCAN": 0.51, "HSE06": 0.7, "DD-PBE0": 0.79, "HSE06, relaxed": 0.69}, {"member": "cell 4, site 110 (Ga3)", "HSE06": 0.41, "DD-PBE0": 0.47, "HISS": 0.6, "HSE06, relaxed": 0.42}, {"member": "cell 4, site 140 (Ga4)", "r²SCAN": 0.88, "DD-PBE0": 1.12, "HISS": 1.37, "HSE06, relaxed": 1.02}, {"member": "cell 4, site 73 (Ga3)", "r²SCAN": 0.37, "HSE06": 0.41, "DD-PBE0": 0.43, "HISS": 0.47}, {"member": "cell 5, site 119 (InGa2)", "r²SCAN": 0.21, "DD-PBE0": 0.27}, {"member": "cell 5, site 128 (InGa2)", "r²SCAN": 0.28, "HSE06": 0.28, "DD-PBE0": 0.28}, {"member": "cell 5, site 147 (Ga3)", "r²SCAN": 0.54, "HSE06": 0.57, "DD-PBE0": 0.6, "HISS": 0.61}, {"member": "cell 5, site 150 (Ga3)", "r²SCAN": 0.54, "HSE06": 0.55, "DD-PBE0": 0.56, "HISS": 0.62, "HSE06, relaxed": 0.56}, {"member": "cell 6, site 101 (InGa2)", "r²SCAN": 0.95, "HSE06": 1.02, "DD-PBE0": 1.05, "HISS": 1.1}, {"member": "cell 6, site 110 (InGa2)", "r²SCAN": 1.83, "HSE06": 1.94, "DD-PBE0": 2.03, "HISS": 2.15, "HSE06, relaxed": 1.93}, {"member": "cell 6, site 127 (InGa2)", "r²SCAN": 0.32, "DD-PBE0": 0.27, "HISS": 0.25, "HSE06, relaxed": 0.3}, {"member": "cell 6, site 141 (InGa2)", "r²SCAN": 0.41, "HSE06": 0.44, "DD-PBE0": 0.47, "HISS": 0.52, "HSE06, relaxed": 0.44}, {"member": "cell 7, site 123 (In2Ga2)", "r²SCAN": 0.68, "HSE06": 0.67, "DD-PBE0": 0.66, "HISS": 0.65, "HSE06, relaxed": 0.66}, {"member": "cell 7, site 80 (Ga3)", "note": "Its own metals are InGa2.", "r²SCAN": 0.83, "HSE06": 0.87, "DD-PBE0": 0.88, "HSE06, relaxed": 0.87}, {"member": "cell 7, site 85 (InGa2)", "r²SCAN": 0.67, "HSE06": 0.62, "DD-PBE0": 0.6, "HISS": 0.5, "HSE06, relaxed": 0.61}, {"member": "cell 7, site 94 (Ga3)", "r²SCAN": 0.26, "HISS": 0.23, "HSE06, relaxed": 0.25}, {"member": "cell 8, site 111 (Ga3)", "r²SCAN": 0.49, "HSE06, relaxed": 0.35}, {"member": "cell 8, site 131 (Ga3)", "note": "Its own metals are Ga2.", "r²SCAN": 1.5, "HSE06": 1.63, "DD-PBE0": 1.81, "HISS": 2.15, "HSE06, relaxed": 1.64}, {"member": "cell 8, site 93 (InGa2)", "r²SCAN": 0.8, "HSE06": 0.8, "DD-PBE0": 0.8, "HISS": 0.86, "HSE06, relaxed": 0.8}, {"member": "cell 8, site 99 (InGa2)", "note": "Its own metals are Ga3.", "r²SCAN": 0.3, "HSE06": 0.34, "DD-PBE0": 0.37, "HISS": 0.42, "HSE06, relaxed": 0.33}]}, {"quantity": "the barrier of the lowest hop found at charge 0 (the vacancy moves), in eV", "methods_and_checks": ["Plane-wave PAW DFT, in periodic amorphous cells of about 72 metal atoms that a learned potential quenched and r²SCAN relaxed. r²SCAN found the structures, and the hybrids are single points there. DD-PBE0 has 1/ε∞ of exact exchange, and HISS is a double range-separated hybrid. \"HSE06, relaxed\" is no single point, but has each structure converged again in HSE06. At each charge DFT relaxed starting structures about the site, and for a full shell that stayed there a learned potential proposed more. The lowest form at the site was taken, which needn't be the lowest in the cell. Where hops were searched, it then settled, step by step, into any lower minimum that it reaches with its electrons kept, either over less than 0.2 eV or, if that minimum is no hop away, by a way no higher than its lowest hop. Values are for the settled form unless they say otherwise. A vacancy lies at that O site of the perfect film which is left over when all O are matched to those by the least movement, so it can move while trapped electrons stay on some of the same metals. An ionised one often settles at another site, and its main level then includes that move. Annealing, which wasn't done, would let an ionised one find lower sites and the glass close up further about it, and so raise its levels. A hop moves an O or H by over 1.5 Å to another site, or changes what an H is bonded to. It keeps any trapped electrons at every minimum and saddle on its way, and in r²SCAN has a barrier back of at least 0.15 eV. Its barrier is r²SCAN's highest saddle over the start, with no zero-point energy or correction for images. Where it has several, those within 0.1 eV of that one were tested too, and some lower ones, as where its prefactor is large. Its rate adds the waiting time over any of them that lengthens the wait by a quarter or more in some method. An untested one may still be the slowest. A rate is along that one way, and counts no time in any minimum but the start. A hop's end may fall further. A single hop may be undone, so these aren't the activation energies of diffusion. A hop is a site's lowest of its sort in r²SCAN, even where the defect would sooner ionise. A site has no value where none of that sort was converged, and may have none where its search suggests a lower one, so those that have one needn't be typical. Nor has it one in a method in which the hop is shallow, with a filled level at its start or a counted saddle over the conduction edge or within 0.3 eV of it. Against the RPA at the same structures, 36 barriers of defects with H were on average 12% lower in r²SCAN, and 7 to 8% in HSE06 and DD-PBE0, while HISS's scattered by 12%. For 24 of bare vacancies, the root mean square difference was 5% in HSE06 and DD-PBE0, 10% in r²SCAN and 14% in HISS. Converged again in cells eight times as large, in r²SCAN at the lower cutoff, 61 barriers moved by 0.10 eV (root mean square; 12% of their mean), and most where the defect rearranges the film widely. Nine more had saddles whose filled level lay over r²SCAN's conduction edge or within 0.3 eV of it, and at least four of those ionised. Even with their electrons kept at the defect, the nine fell by 25% on average (17% in HSE06 at those structures), and two by over 75%. We found no measured barrier or rate that is known to be this defect's, so these values are unchecked. Models of films' anneals and transistors' drift that were built on like calculations have missed their tests against measurements."], "members": [{"member": "cell 1, site 114 (Ga3)", "note": "In r²SCAN it would probably ionise first.", "DD-PBE0": 3.1, "HSE06, relaxed": 2.81}, {"member": "cell 1, site 81 (InGa3)", "note": "In r²SCAN it would probably ionise first.", "DD-PBE0": 1.68}, {"member": "cell 2, site 125 (Ga3)", "note": "In r²SCAN it would probably ionise first.", "HSE06": 2.22, "DD-PBE0": 2.43, "HISS": 2.8, "HSE06, relaxed": 2.22}, {"member": "cell 2, site 177 (InGa2)", "note": "In r²SCAN it would probably ionise first.", "HSE06": 2.14, "DD-PBE0": 2.28, "HISS": 2.57, "HSE06, relaxed": 2.13}, {"member": "cell 2, site 84 (In2Ga2)", "note": "In r²SCAN it would probably ionise first.", "HSE06": 1.94, "DD-PBE0": 2.12, "HISS": 2.36, "HSE06, relaxed": 1.93}, {"member": "cell 3, site 161 (Ga3)", "note": "Its defect led to a lower form of the cell. In r²SCAN it would probably ionise first.", "HSE06": 3.04, "DD-PBE0": 3.23, "HISS": 3.59, "HSE06, relaxed": 3.04}, {"member": "cell 3, site 167 (Ga3)", "note": "Its defect led to a lower form of the cell. In r²SCAN it would probably ionise first.", "r²SCAN": 1.78, "HSE06": 1.82, "DD-PBE0": 1.87, "HISS": 1.99, "HSE06, relaxed": 1.8}, {"member": "cell 3, site 95 (Ga3)", "HSE06": 1.2, "DD-PBE0": 1.29, "HISS": 1.42, "HSE06, relaxed": 1.17}, {"member": "cell 5, site 119 (InGa2)", "note": "In r²SCAN it would probably ionise first.", "DD-PBE0": 2.25, "HSE06, relaxed": 1.92}, {"member": "cell 5, site 128 (InGa2)", "note": "In r²SCAN it would probably ionise first.", "HSE06": 2.38, "DD-PBE0": 2.66, "HISS": 3.14, "HSE06, relaxed": 2.39}, {"member": "cell 5, site 147 (Ga3)", "note": "In r²SCAN it would probably ionise first.", "HSE06": 1.51, "DD-PBE0": 1.68, "HISS": 1.95, "HSE06, relaxed": 1.53}, {"member": "cell 6, site 101 (InGa2)", "DD-PBE0": 1.78}, {"member": "cell 6, site 110 (InGa2)", "note": "In r²SCAN it would probably ionise first.", "r²SCAN": 2.43, "HSE06": 2.68, "DD-PBE0": 2.83, "HISS": 3.06, "HSE06, relaxed": 2.7}, {"member": "cell 6, site 127 (InGa2)", "note": "In r²SCAN it would probably ionise first.", "r²SCAN": 1.77, "HSE06": 1.99, "DD-PBE0": 2.13, "HISS": 2.36, "HSE06, relaxed": 1.99}, {"member": "cell 6, site 141 (InGa2)", "note": "In r²SCAN it would probably ionise first.", "HSE06": 1.87, "DD-PBE0": 2.14, "HISS": 2.48, "HSE06, relaxed": 1.86}, {"member": "cell 7, site 80 (Ga3)", "note": "In r²SCAN it would probably ionise first.", "DD-PBE0": 2.78, "HISS": 3.46}, {"member": "cell 7, site 94 (Ga3)", "note": "In r²SCAN it would probably ionise first.", "r²SCAN": 0.57, "HSE06": 0.6, "DD-PBE0": 0.62, "HISS": 0.65, "HSE06, relaxed": 0.59}, {"member": "cell 8, site 131 (Ga3)", "note": "In r²SCAN it would probably ionise first.", "HSE06": 2.37, "DD-PBE0": 2.64, "HISS": 3.11, "HSE06, relaxed": 2.37}, {"member": "cell 8, site 93 (InGa2)", "note": "In r²SCAN it would probably ionise first.", "HSE06": 2.17, "DD-PBE0": 2.4, "HISS": 2.82, "HSE06, relaxed": 2.16}], "agreement": {"margin": 0.05, "all methods": {"on_each_member's_sign": {"agree": 17, "disagree": 0}, "on_each_pair's_order": {"agree": 119, "disagree": 4, "too_close_to_tell": 11}}, "HSE06, relaxed against DD-PBE0": {"on_each_member's_sign": {"agree": 16, "disagree": 0}, "on_each_pair's_order": {"agree": 111, "disagree": 1, "too_close_to_tell": 8}, "mean_difference": -0.191, "mean_absolute_difference_as_percent_of_the_mean_size": 8.6, "mean_absolute_difference_in_changes_between_members_as_percent_of_their_mean_size": 13.5}, "HISS against DD-PBE0": {"on_each_member's_sign": {"agree": 15, "disagree": 0}, "on_each_pair's_order": {"agree": 96, "disagree": 1, "too_close_to_tell": 8}, "mean_difference": 0.311, "mean_absolute_difference_as_percent_of_the_mean_size": 14.1, "mean_absolute_difference_in_changes_between_members_as_percent_of_their_mean_size": 25.7}, "HSE06 against DD-PBE0": {"on_each_member's_sign": {"agree": 14, "disagree": 0}, "on_each_pair's_order": {"agree": 84, "disagree": 0, "too_close_to_tell": 7}, "mean_difference": -0.171, "mean_absolute_difference_as_percent_of_the_mean_size": 7.9, "mean_absolute_difference_in_changes_between_members_as_percent_of_their_mean_size": 12.6}, "r²SCAN against DD-PBE0": {"on_each_member's_sign": {"agree": 4, "disagree": 0}, "on_each_pair's_order": {"agree": 5, "disagree": 0, "too_close_to_tell": 1}, "mean_difference": -0.225, "mean_absolute_difference_as_percent_of_the_mean_size": 12.1, "mean_absolute_difference_in_changes_between_members_as_percent_of_their_mean_size": 19.2}}}]}